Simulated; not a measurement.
{"formula": "Cu2SbF8", "space_group": "C2/m", "property": "band gap", "method": {"name": "HSE06, without phonons or spin–orbit coupling", "program": "dft", "known_error": "In our tests HSE06 and r²SCAN disagreed on which magnets are half-metals, as on Co₂MnSi and Co₂FeSi, and we have no test of one spin's gap against measurement."}, "notes": ["HSE06 exaggerates a metal's splitting of the spins, and can make a half-metal of one that really has no such gap, or no moments.", "The calculation keeps the crystal's symmetry, so it could miss a gap that needs orbitals or charges to order, or atoms to pair.", "The remaining notes are on the crystal's structure and ground state.", "Without a U, r²SCAN can turn an insulating oxide or halide with moments into a metal.", "r²SCAN can give a metal moments that are too large, or that the real one lacks, and can choose the wrong order."], "caution": "The crystal's structure or ground state is in some doubt; see the notes after the results.", "values": {"band_gap_eV": 0.0, "gap_of_one_spin_eV": 3.4, "sizes_of_the_largest_moments_within_atomic_spheres_μB": {"Cu": 0.44}}, "structure": {"cell": {"a": 9.229, "b": 7.428, "c": 4.216, "beta": 90.41}, "sites": [["Cu", "4i", 0.387, 0, 0.7458], ["Sb", "2a", 0, 0, 0], ["F", "4i", 0.1717, 0, 0.7431], ["F", "4i", 0.4007, 0, 0.2489], ["F", "8j", 0.0892, 0.184, 0.2429]], "relaxed_in": "r²SCAN", "starting_structure": "a calculated one from the Alexandria database"}, "ground_state": {"method": "r²SCAN", "program": "dft", "energy_above_hull_meV_per_atom": 83, "band_gap_eV": 0.0, "band_gap_with_spin_orbit_eV": 0.0, "magnetic_order": "ferromagnetic", "kind_of_order_is_decided_in_this_method": false}, "notes_on_the_results": {"notes": ["It is a half-metal in HSE06: the majority spin has a gap of 3.40 eV, with the Fermi level about 2.9 eV above the gap's lower edge.", "In r²SCAN it is a half-metal too.", "The remaining notes are on the crystal's structure and ground state.", "The magnetic order is undecided, since the lowest states are too close to rank with confidence.", "The ground state's Fermi level lies about 0.5 eV above a gap of about 0.3 eV, with 1 electron between them for every 11 atoms."]}, "run_times": {"this_property": ["HSE06 single point with band energies, 2 runs (11 atoms, 135 k-points, bands at 10 k-points, spin-polarised): 51 to 69 s each on 16 vCPUs (AMD EPYC).", "PBEsol+U single point, 2 runs (11 atoms, 16 k-points, spin-polarised): 5 to 6 s each on 4 vCPUs (AMD EPYC).", "PBEsol+U search for the lowest filling of the orbitals (11 atoms, 16 k-points, spin-polarised, light settings): 4 s on 4 vCPUs (AMD EPYC).", "Together these used 33 vCPU-minutes."]}}